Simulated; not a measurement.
{"formula": "BaHfSi3O9", "space_group": "P-6c2", "property": "infrared spectrum", "method": {"name": "r²SCAN, from the harmonic vibrations at Γ and the Born charges", "program": "dft", "known_error": "In our tests of r²SCAN on 200 measured infrared and Raman lines of 41 crystals, half of the frequencies were within 1.6% and nine in ten within 7%, soft ones worst, but no intensity was compared with a measurement."}, "notes": ["By symmetry, the optical modes are 7A1′ + 12E″, seen in Raman spectra alone; 6A2″, seen in infrared spectra alone; 15E′, seen in both Raman and infrared spectra; and 5A1″ + 9A2′, seen in neither.", "Only a few kinds of bond are examined in naming a mode's motion, so it may also stretch others.", "The lines are at their harmonic, transverse frequencies. Stability away from Γ wasn't calculated. Intensities are areas, averaged over directions and for a mole of the formula as it's written. A relative one has the largest as 100, and is null where symmetry forbids the line. Brackets give the direction of the field that is absorbed. Only the main shares of the kinetic energy are given.", "The values leave out spin–orbit coupling.", "The remaining notes are on the crystal's structure and ground state.", "The gap in r²SCAN is typically 20 to 30% too narrow, by our tests."], "values": {"infrared_active_lines": 21, "strongest_line_cm-1": 941, "its_intensity_km_per_mol": 3427, "total_intensity_km_per_mol": 11730, "highest_polar_longitudinal_frequency_cm-1": 1101, "lines": [{"frequency_cm-1": 61, "symmetry": "A2″ (∥ c)", "relative_intensity": 0, "raman_active": false, "kinetic_energy": "Ba 73%, Hf 16%"}, {"frequency_cm-1": 63, "symmetry": "A2′", "relative_intensity": null, "raman_active": false, "kinetic_energy": "Ba 84%"}, {"frequency_cm-1": 72, "symmetry": "E″", "relative_intensity": null, "raman_active": true, "kinetic_energy": "Ba 79%, Hf 15%"}, {"frequency_cm-1": 108, "symmetry": "E′ (⊥ c)", "relative_intensity": 6, "raman_active": true, "kinetic_energy": "Ba 74%"}, {"frequency_cm-1": 118, "symmetry": "E″", "relative_intensity": null, "raman_active": true, "kinetic_energy": "Hf 47%, O 36%"}, {"frequency_cm-1": 135, "symmetry": "E″", "relative_intensity": null, "raman_active": true, "kinetic_energy": "O 87%"}, {"frequency_cm-1": 152, "symmetry": "A2″ (∥ c)", "relative_intensity": 0, "raman_active": false, "kinetic_energy": "O 91%", "motion": "bends Si₃O₉ groups"}, {"frequency_cm-1": 158, "symmetry": "A2′", "relative_intensity": null, "raman_active": false, "kinetic_energy": "Hf 51%, O 23%, Ba 16%"}, {"frequency_cm-1": 159, "symmetry": "E′ (⊥ c)", "relative_intensity": 1, "raman_active": true, "kinetic_energy": "O 61%, Si 38%", "motion": "shifts Si₃O₉ groups"}, {"frequency_cm-1": 161, "symmetry": "E″", "relative_intensity": null, "raman_active": true, "kinetic_energy": "O 58%, Hf 23%, Si 18%"}, {"frequency_cm-1": 177, "symmetry": "A1″", "relative_intensity": null, "raman_active": false, "kinetic_energy": "O 85%", "motion": "bends Si₃O₉ groups"}, {"frequency_cm-1": 200, "symmetry": "E″", "relative_intensity": null, "raman_active": true, "kinetic_energy": "O 92%", "motion": "bends Si₃O₉ groups"}, {"frequency_cm-1": 201, "symmetry": "E′ (⊥ c)", "relative_intensity": 8, "raman_active": true, "kinetic_energy": "Hf 48%, O 33%, Si 19%"}, {"frequency_cm-1": 217, "symmetry": "E″", "relative_intensity": null, "raman_active": true, "kinetic_energy": "O 91%", "motion": "bends Si₃O₉ groups"}, {"frequency_cm-1": 225, "symmetry": "A2″ (∥ c)", "relative_intensity": 16, "raman_active": false, "kinetic_energy": "O 52%, Hf 41%"}, {"frequency_cm-1": 235, "symmetry": "A2′", "relative_intensity": null, "raman_active": false, "kinetic_energy": "O 40%, Hf 35%, Si 24%"}, {"frequency_cm-1": 252, "symmetry": "A1″", "relative_intensity": null, "raman_active": false, "kinetic_energy": "O 80%, Si 20%", "motion": "shifts Si₃O₉ groups"}, {"frequency_cm-1": 257, "symmetry": "A1′", "relative_intensity": null, "raman_active": true, "kinetic_energy": "O 57%, Si 43%", "motion": "turns Si₃O₉ groups"}, {"frequency_cm-1": 288, "symmetry": "E′ (⊥ c)", "relative_intensity": 0, "raman_active": true, "kinetic_energy": "O 81%, Si 18%", "motion": "bends Si₃O₉ groups"}, {"frequency_cm-1": 308, "symmetry": "E′ (⊥ c)", "relative_intensity": 5, "raman_active": true, "kinetic_energy": "O 77%, Si 18%", "motion": "bends Si₃O₉ groups"}, {"frequency_cm-1": 314, "symmetry": "A2′", "relative_intensity": null, "raman_active": false, "kinetic_energy": "O 82%, Si 18%", "motion": "bends Si₃O₉ groups"}, {"frequency_cm-1": 339, "symmetry": "A1′", "relative_intensity": null, "raman_active": true, "kinetic_energy": "O 77%, Si 23%", "motion": "bends Si₃O₉ groups"}, {"frequency_cm-1": 355, "symmetry": "A2″ (∥ c)", "relative_intensity": 3, "raman_active": false, "kinetic_energy": "O 98%", "motion": "bends Si₃O₉ groups"}, {"frequency_cm-1": 359, "symmetry": "E″", "relative_intensity": null, "raman_active": true, "kinetic_energy": "O 87%", "motion": "bends Si₃O₉ groups"}, {"frequency_cm-1": 373, "symmetry": "E′ (⊥ c)", "relative_intensity": 22, "raman_active": true, "kinetic_energy": "O 90%", "motion": "bends Si₃O₉ groups"}, {"frequency_cm-1": 383, "symmetry": "E″", "relative_intensity": null, "raman_active": true, "kinetic_energy": "O 94%", "motion": "bends Si₃O₉ groups"}, {"frequency_cm-1": 390, "symmetry": "E′ (⊥ c)", "relative_intensity": 0, "raman_active": true, "kinetic_energy": "O 91%", "motion": "bends Si₃O₉ groups"}, {"frequency_cm-1": 423, "symmetry": "A1″", "relative_intensity": null, "raman_active": false, "kinetic_energy": "O 99%", "motion": "bends Si₃O₉ groups"}, {"frequency_cm-1": 444, "symmetry": "E′ (⊥ c)", "relative_intensity": 24, "raman_active": true, "kinetic_energy": "O 67%, Si 31%", "motion": "bends Si₃O₉ groups"}, {"frequency_cm-1": 451, "symmetry": "E′ (⊥ c)", "relative_intensity": 3, "raman_active": true, "kinetic_energy": "O 67%, Si 30%", "motion": "bends Si₃O₉ groups"}, {"frequency_cm-1": 484, "symmetry": "A2′", "relative_intensity": null, "raman_active": false, "kinetic_energy": "O 69%, Si 31%", "motion": "bends Si₃O₉ groups"}, {"frequency_cm-1": 502, "symmetry": "E″", "relative_intensity": null, "raman_active": true, "kinetic_energy": "O 62%, Si 34%", "motion": "bends Si₃O₉ groups"}, {"frequency_cm-1": 513, "symmetry": "E″", "relative_intensity": null, "raman_active": true, "kinetic_energy": "O 67%, Si 32%", "motion": "bends Si₃O₉ groups"}, {"frequency_cm-1": 526, "symmetry": "A1′", "relative_intensity": null, "raman_active": true, "kinetic_energy": "O 81%, Si 19%", "motion": "bends Si₃O₉ groups"}, {"frequency_cm-1": 541, "symmetry": "A2″ (∥ c)", "relative_intensity": 0, "raman_active": false, "kinetic_energy": "O 70%, Si 26%", "motion": "bends Si₃O₉ groups"}, {"frequency_cm-1": 567, "symmetry": "A2′", "relative_intensity": null, "raman_active": false, "kinetic_energy": "O 88%", "motion": "bends Si₃O₉ groups"}, {"frequency_cm-1": 572, "symmetry": "A1′", "relative_intensity": null, "raman_active": true, "kinetic_energy": "O 92%", "motion": "bends Si₃O₉ groups"}, {"frequency_cm-1": 591, "symmetry": "A1″", "relative_intensity": null, "raman_active": false, "kinetic_energy": "O 73%, Si 27%", "motion": "bends Si₃O₉ groups"}, {"frequency_cm-1": 631, "symmetry": "A2′", "relative_intensity": null, "raman_active": false, "kinetic_energy": "Si 51%, O 46%", "motion": "stretches Si–O symmetrically"}, {"frequency_cm-1": 637, "symmetry": "A1′", "relative_intensity": null, "raman_active": true, "kinetic_energy": "Si 58%, O 42%", "motion": "stretches Si–O symmetrically"}, {"frequency_cm-1": 752, "symmetry": "E′ (⊥ c)", "relative_intensity": 42, "raman_active": true, "kinetic_energy": "Si 58%, O 42%", "motion": "stretches Si–O"}, {"frequency_cm-1": 752, "symmetry": "E′ (⊥ c)", "relative_intensity": 0, "raman_active": true, "kinetic_energy": "Si 58%, O 41%", "motion": "stretches Si–O"}, {"frequency_cm-1": 930, "symmetry": "E′ (⊥ c)", "relative_intensity": 59, "raman_active": true, "kinetic_energy": "O 69%, Si 31%", "motion": "stretches Si–O symmetrically"}, {"frequency_cm-1": 941, "symmetry": "A2″ (∥ c)", "relative_intensity": 100, "raman_active": false, "kinetic_energy": "O 55%, Si 45%", "motion": "stretches Si–O antisymmetrically"}, {"frequency_cm-1": 943, "symmetry": "E′ (⊥ c)", "relative_intensity": 0, "raman_active": true, "kinetic_energy": "O 71%, Si 29%", "motion": "stretches Si–O symmetrically"}, {"frequency_cm-1": 960, "symmetry": "E″", "relative_intensity": null, "raman_active": true, "kinetic_energy": "O 59%, Si 41%", "motion": "stretches Si–O antisymmetrically"}, {"frequency_cm-1": 968, "symmetry": "E″", "relative_intensity": null, "raman_active": true, "kinetic_energy": "O 62%, Si 38%", "motion": "stretches Si–O antisymmetrically"}, {"frequency_cm-1": 976, "symmetry": "A2′", "relative_intensity": null, "raman_active": false, "kinetic_energy": "O 77%, Si 23%", "motion": "stretches Si–O antisymmetrically"}, {"frequency_cm-1": 978, "symmetry": "A1′", "relative_intensity": null, "raman_active": true, "kinetic_energy": "O 78%, Si 22%", "motion": "stretches Si–O antisymmetrically"}, {"frequency_cm-1": 1010, "symmetry": "A2′", "relative_intensity": null, "raman_active": false, "kinetic_energy": "O 70%, Si 29%", "motion": "stretches Si–O"}, {"frequency_cm-1": 1029, "symmetry": "E′ (⊥ c)", "relative_intensity": 7, "raman_active": true, "kinetic_energy": "O 85%", "motion": "stretches Si–O"}, {"frequency_cm-1": 1031, "symmetry": "E′ (⊥ c)", "relative_intensity": 44, "raman_active": true, "kinetic_energy": "O 85%, Si 15%", "motion": "stretches Si–O"}, {"frequency_cm-1": 1049, "symmetry": "A1′", "relative_intensity": null, "raman_active": true, "kinetic_energy": "O 73%, Si 27%", "motion": "stretches Si–O symmetrically"}, {"frequency_cm-1": 1127, "symmetry": "A1″", "relative_intensity": null, "raman_active": false, "kinetic_energy": "O 62%, Si 38%", "motion": "stretches Si–O antisymmetrically"}]}, "structure": {"cell": {"a": 6.772, "c": 10.021}, "sites": [["Ba", "2a", 0, 0, 0], ["Hf", "2c", "1/3", "2/3", 0], ["Si", "6k", 0.4443, 0.0529, 0.25], ["O", "6k", 0.4202, 0.2827, 0.25], ["O", "12l", 0.0869, 0.4081, 0.1165]], "relaxed_in": "r²SCAN", "starting_structure": "a calculated one from the Materials Project"}, "ground_state": {"method": "r²SCAN", "program": "dft", "energy_above_hull_meV_per_atom": 0, "magnetic_order": "none"}, "notes_on_the_results": {"notes": ["The Born charges, as means over directions and each element's atoms, are 2.71 for Ba, 4.92 for Hf, 3.37 for Si and −1.97 for O. A line's dipole needn't follow from the mean Born charges, since their principal values run from −3.22 to −1.17 for O."]}, "run_times": {"this_property": ["r²SCAN DFPT Γ-point phonons, permittivity and Born charges with their ground state (28 atoms, 48 k-points, further k-points of its own for the field's response): 93 s on 16 vCPUs (AMD EPYC)."]}}